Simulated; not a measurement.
{"formula": "Sc4W2Zn3C3", "space_group": "C2/c", "property": "relaxed structure and formation energy", "method": {"name": "r²SCAN", "program": "dft", "known_error": "On alloys and other crystals with few anions or none in our tests, it missed measured formation enthalpies by 0.05 eV per atom and volumes by 1.5% on average. Its competing phases and elements may have used any of our builds. Put on one zero, their energies agreed within 0.13 meV per atom in nine of ten, but about one magnetic run in fifty ended in another state."}, "notes": ["A learned potential took the relaxation's first steps, and DFT finished it. No distortion of lower symmetry was looked for, except any that an order of spins or orbitals brings, so the crystal may be unstable against one.", "The values with spin–orbit coupling rest on a further run, with no atom moved. All the others leave it out.", "The hull is built from a list of measured and predicted phases of these elements, in the same method. Most of those were relaxed by a learned potential and then loosely by DFT, which in a few left the potential's cell as it was.", "In our tests the cohesive energies of 22 transition metals missed by 0.4 eV per atom on average, and a compound carries its elements' errors in proportion.", "The states at the Fermi level are averaged over about 0.1 eV.", "A label such as Sc1 counts that element's sites, in the structure's order.", "Our list of phases has no other structure of this formula, so none was compared."], "values": {"formation_energy_eV_per_atom": -0.453, "energy_above_hull_meV_per_atom": 44, "cohesive_energy_eV_per_atom": 5.4, "band_gap_eV": 0.0, "states_at_fermi_level_per_eV_per_atom": 0.45, "unenhanced_sommerfeld_coefficient_mJ_per_K2_per_mol_of_atoms": 1.06, "density_g_per_cm3": 7.08, "volume_Å3_per_atom": 15.24, "magnetic_order": "none", "formation_energy_with_spin_orbit_eV_per_atom": -0.446, "band_gap_with_spin_orbit_eV": 0.0, "states_at_fermi_level_with_spin_orbit_per_eV_per_atom": 0.45, "dimensions_of_bonding": 3, "is_polar": false, "nearest_neighbours_Å": {"W–C": 2.03, "Sc–C": 2.28, "Zn–Zn": 2.51}, "neighbours": {"Sc1 and Sc2": "3 C at 2.28 to 2.33 Å, 3 Zn at 2.90 to 3.02 Å, 4 W at 2.98 to 3.37 Å and 5 Sc at 3.15 to 3.38 Å", "W": "3 C (1 at 2.03 and 2 at 2.07 Å), 1 W at 2.79 Å, 3 Zn (2 at 2.80 and 1 at 2.85 Å) and 8 Sc at 2.98 to 3.37 Å", "Zn1 and Zn2": "2 Zn at 2.51 Å (60° apart), 2 W at 2.80 to 2.85 Å and 4 Sc at 2.90 to 3.02 Å", "C1": "2 W at 2.03 Å (180° apart) and 4 Sc (2 at 2.32 and 2 at 2.33 Å) [CW₂Sc₄ octahedron, angles 86 to 94°]", "C2": "2 W at 2.07 Å (85° apart) and 4 Sc at 2.28 to 2.32 Å [CW₂Sc₄ octahedron, angles 85 to 100°]"}, "lowest_mixture_of_other_formulas": [{"formula": "Sc2W2C3", "space_group": "C2/m", "share_of_atoms": 0.438, "formation_energy_eV_per_atom": -0.507, "structure_is_from": "OQMD"}, {"formula": "Sc3Zn3C", "space_group": "Fd-3m", "share_of_atoms": 0.438, "formation_energy_eV_per_atom": -0.561, "structure_is_from": "Alexandria"}, {"formula": "ScZn3", "space_group": "Pnma", "share_of_atoms": 0.083, "formation_energy_eV_per_atom": -0.359, "structure_is_by_analogy": true}, {"formula": "W", "share_of_atoms": 0.042}], "energy_above_that_mixture_meV_per_atom": 44}, "structure": {"cell": {"a": 9.651, "b": 5.6, "c": 13.977, "beta": 104.42}, "sites": [["Sc", "8f", 0.1176, 0.0694, 0.0979], ["Sc", "8f", 0.2081, 0.0924, 0.402], ["W", "8f", 0.064, 0.4107, 0.9284], ["Zn", "4e", 0, 0.8419, 0.25], ["Zn", "8f", 0.1293, 0.4547, 0.2481], ["C", "4c", 0.25, 0.25, 0], ["C", "8f", 0.0788, 0.263, 0.4999]], "relaxed_in": "r²SCAN", "before_relaxation": {"source": "a calculated one from the Open Quantum Materials Database", "space_group": "C2/c", "cell": {"a": 9.664, "b": 5.61, "c": 14.117, "beta": 104.33}, "sites": [["Sc", "8f", 0.1174, 0.0697, 0.0966], ["Sc", "8f", 0.2087, 0.0917, 0.4033], ["W", "8f", 0.0638, 0.4108, 0.9282], ["Zn", "4e", 0, 0.8457, 0.25], ["Zn", "8f", 0.1315, 0.4509, 0.2476], ["C", "4c", 0.25, 0.25, 0], ["C", "8f", 0.0791, 0.2619, 0.5]]}}, "notes_on_the_results": {"notes": ["Through its 3 C, each Sc shares edges with 2 Sc and 1 W, and corners with 5 Sc (Sc–C–Sc 87 to 180°) and 4 W. Through its 3 C, W shares edges with 2 Sc and 1 W, and corners with 8 Sc and 1 W (W–C–W 180°). That count leaves out Zn.", "The formation energy is relative to hcp Sc (ferromagnetic in r²SCAN, unlike the real metal; the moments lower that metal by about 40 meV per Sc atom), bcc W, hcp Zn and graphite.", "No lower state came from starting with parallel spins."]}, "run_times": {"relaxation_and_ground_state": ["The learned potential PET-MAD, first guess at the structure, which DFT may not use (24 atoms): 11 s on 4 vCPUs (AMD EPYC).", "r²SCAN single point, 5 runs (24 atoms): from 10 s (30 k-points, spin-polarised) to 24 s (90 k-points, spin-polarised, light settings) on 16 vCPUs, summing to 86 s.", "r²SCAN relaxation (24 atoms, 120 k-points, 6 steps): 17 s on 16 vCPUs (AMD EPYC).", "r²SCAN single point with band energies (24 atoms, 144 k-points, bands at 164 k-points): 37 s on 16 vCPUs (Intel Xeon).", "r²SCAN single point with density of states (24 atoms, 54 k-points, 432-point k-mesh for the density of states): 16 s on 16 vCPUs (AMD EPYC).", "r²SCAN+SOC single point with density of states (24 atoms, 54 k-points, 432-point k-mesh for the density of states): 73 s on 16 vCPUs (AMD EPYC).", "Together these used 62 vCPU-minutes."]}}